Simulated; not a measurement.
{"formula": "Sr2Mg3Cu2", "space_group": "C2/m", "property": "Bader charges", "method": {"name": "r²SCAN, with Bader's analysis of the density", "program": "our DFT code", "known_error": "In our tests on over 100 crystals, our DFT code's and VASP's mean charges of an element differed by 0.01 e in the median, and by about 0.3 e at most, in perchlorates, where our DFT code's match a calculation with all the electrons."}, "notes": ["Sites are numbered by element in the order of the structure's list, and are given only where an element's atoms differ by 0.05 e or more.", "A Bader charge is not an oxidation state: in a salt it's usually smaller, and in an alloy it also counts how the atoms share the space.", "Our own script averages the atoms' charges, and gives any maximum of the density on a bond between two like atoms of a non-metal or metalloid to those atoms.", "Electrons between the atoms, as in an electride, count as an atom's unless the density has a maximum there."], "structure": {"cell": {"a": 11.353, "b": 4.404, "c": 8.01, "beta": 117.18}, "sites": [["Sr", "4i", 0.3623, 0, 0.2227], ["Mg", "2a", 0, 0, 0], ["Mg", "4i", 0.1468, 0, 0.4318], ["Cu", "4i", 0.364, 0, 0.7937]], "relaxed_in": "r²SCAN", "starting_structure": "a calculated one from the Alexandria database"}, "values": {"mean_charges_e": {"Sr": 1.21, "Mg": 0.86, "Cu": -2.5}, "charges_of_unlike_sites_e": {"Mg1": 1.04, "Mg2": 0.76}, "mean_basin_volumes_Å3": {"Sr": 22.9, "Mg": 16.1, "Cu": 42.0}}, "ground_state": {"method": "r²SCAN", "program": "our DFT code", "energy_above_hull_meV_per_atom": 45, "magnetic_order": "none"}, "run_times": {"this_property": ["Our DFT code, r²SCAN single point with Bader charges (7 atoms, 480 k-points): 33 s on 4 vCPUs (AMD EPYC)."]}}